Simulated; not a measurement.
{"formula": "TiAg", "space_group": "P4/nmm", "property": "relaxed structure and ground state", "method": {"name": "vdW-DF-cx", "program": "VASP 6.6.1", "in_general": "The crystal is relaxed with density functional theory in VASP, a plane-wave PAW code, using vdW-DF-cx, a nonlocal van der Waals functional, with spin. DFT starts from a learned potential's guess (PET-MAD or PET-OMat) where that lies near the starting structure, and from the starting structure too where the guess goes far. A few collinear magnetic orders are tried wherever a moment survives, and the relaxation keeps the starting symmetry unless such an order lowers it. All this is at 0 K, for perfectly ordered crystals, without zero-point energy, spin–orbit coupling or a Hubbard U. VASP gives the energies, forces and stresses, and our own optimiser moves the atoms and the cell, with the stress corrected for the finite cutoff."}, "values": {"volume_Å3_per_atom": 16.69, "density_g_per_cm3": 7.75, "formation_energy_eV_per_atom": -0.08, "band_gap_eV": 0.0, "magnetic_order": "none"}, "structure": {"origin_choice": 2, "cell": {"a": 2.882, "c": 8.037}, "sites": [["Ti", "2c", 0.25, 0.25, 0.1166], ["Ag", "2c", 0.25, 0.25, 0.6276]], "relaxed_in": "vdW-DF-cx", "starting_structure": "a calculated one from the Materials Project", "before_relaxation": {"space_group": "P4/nmm", "origin_choice": 2, "cell": {"a": 2.904, "c": 8.133}, "sites": [["Ti", "2c", 0.25, 0.25, 0.1165], ["Ag", "2c", 0.25, 0.25, 0.6267]]}}, "notes_on_the_results": {"notes": ["Relaxed TiAg: space group P4/nmm, 4 atoms in the primitive cell, 16.69 Å³ per atom, 7.75 g/cm³", "Neighbours: Ti has 8 Ti (4 at 2.77 and 4 at 2.88 Å) and 4 Ag at 2.89 Å [cuboctahedron]. Ag has 8 Ag (4 at 2.88 and 4 at 2.89 Å) and 4 Ti at 2.89 Å [cuboctahedron].", "Formation energy: −0.080 eV per atom, from ω-Ti (space group P6/mmm; vdW-DF-cx puts this form 14 meV per atom lower than hcp Ti) and fcc Ag (space group Fm-3m).", "Magnetism: no moments. No lower state came from starting with parallel spins.", "Band gap (vdW-DF-cx): none, so it is a metal. The density of states at the Fermi level, averaged over about 0.1 eV, is 0.37 per eV per atom."]}, "run_times": {"this_calculation": ["VASP, vdW-DF-cx single point, 3 runs (4 atoms, light settings): from 29 s (72 k-points, spin-polarised) to 58 s (384 k-points, spin-polarised) on 16 vCPUs (AMD EPYC), summing to 2.0 min.", "The learned potential PET-OMat, finite-difference Hessian to precondition DFT's relaxation, 2 runs (4 atoms): 10 s each on 4 vCPUs (AMD EPYC).", "VASP, vdW-DF-cx relaxation, 2 runs (4 atoms, 5 steps): 3.1 min (294 k-points) and 5.2 min (1,620 k-points) on 16 vCPUs (AMD EPYC).", "VASP, vdW-DF-cx single point with band energies (4 atoms, 726 k-points, bands at 164 k-points): 75 s on 16 vCPUs (AMD EPYC).", "Together these used 3.1 vCPU-hours."]}}